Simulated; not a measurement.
{"formula": "Al2Ti5N3", "space_group": "R-3m", "property": "electric field gradients and quadrupole couplings", "method": {"name": "r²SCAN", "program": "dft", "known_error": "In our tests on 74 crystals, 83 quadrupole couplings of various elements lay typically 10% from the measured ones, and within 25% four times in five, though small ones can be far off."}, "notes": ["The gradients are for atoms at rest. Vzz is the tensor's principal value of largest size. A coupling is the size of eQVzz/h, for the isotope's tabulated quadrupole moment Q (Stone, IAEA, INDC(NDS)-0833, 2021). A site's number counts its element's sites in the structure's order."], "structure": {"cell": {"a": 2.98, "c": 48.135}, "sites": [["Al", "6c", 0, 0, 0.0959], ["Ti", "3a", 0, 0, 0], ["Ti", "6c", 0, 0, 0.1909], ["Ti", "6c", 0, 0, 0.2837], ["N", "3b", 0, 0, 0.5], ["N", "6c", 0, 0, 0.3592]], "relaxed_in": "r²SCAN", "starting_structure": "a calculated one, made by putting other elements into a structure from the Materials Project or the Crystallography Open Database and relaxing it with the learned potential PET-OMat"}, "values": {"sites": {"Al": {"Vzz_1e21_V_per_m2": -4.03, "asymmetry": 0.0, "Vzz_axis": "along c", "isotope": "27Al", "quadrupole_coupling_size_MHz": 14.3, "highest_NQR_line_MHz": 4.28}, "Ti1": {"Vzz_1e21_V_per_m2": -0.71, "asymmetry": 0.0, "isotope": "49Ti", "quadrupole_coupling_size_MHz": 4.21, "highest_NQR_line_MHz": 0.903}, "Ti2": {"Vzz_1e21_V_per_m2": 1.27, "asymmetry": 0.0, "isotope": "49Ti", "quadrupole_coupling_size_MHz": 7.56, "highest_NQR_line_MHz": 1.62}, "Ti3": {"Vzz_1e21_V_per_m2": 1.39, "asymmetry": 0.0, "isotope": "49Ti", "quadrupole_coupling_size_MHz": 8.33, "highest_NQR_line_MHz": 1.78}, "N1": {"Vzz_1e21_V_per_m2": 0.19, "asymmetry": 0.0, "isotope": "14N", "quadrupole_coupling_size_MHz": 0.095, "highest_NQR_line_MHz": 0.071}, "N2": {"Vzz_1e21_V_per_m2": 0.2, "asymmetry": 0.0, "isotope": "14N", "quadrupole_coupling_size_MHz": 0.099, "highest_NQR_line_MHz": 0.075}}}, "ground_state": {"method": "r²SCAN", "program": "dft", "energy_above_hull_meV_per_atom": 9, "magnetic_order": "none"}, "notes_on_the_results": {"notes": ["By Löwdin's projections, Al's p orbital along the axis of Vzz holds 1.05 electrons, and the two across it 0.70 each on average. These counts move charge from anions to cations, so they compare only between sites with like neighbours, and to about 0.03 electron. In our tests such counts followed large changes of a gradient, but not always those of about 10%.", "At Ti1, Ti2, Ti3, N1 and N2, a coarser mesh of k-points may change the gradient by up to a quarter, or by 0.04 × 10²¹ V/m² where it is small."]}, "run_times": {"this_property": ["r²SCAN single point with electric field gradients, 2 runs (10 atoms): 7 s (1,728 k-points) and 11 s (3,136 k-points) on 16 vCPUs (AMD EPYC).", "r²SCAN single point (10 atoms, 784 k-points): 32 s on 4 vCPUs (Intel Xeon).", "Together these used 6.9 vCPU-minutes."]}}